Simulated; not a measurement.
{"formula": "BaRuRhP2", "space_group": "I-4m2", "property": "optical response and colour of a metal", "method": {"name": "r²SCAN", "program": "dft", "known_error": "In our tests on 21 metals, its reflectance near 633 nm missed the measured one by 4 percentage points in the median, but by 19 to 28 in copper, TiN and AuAl₂, and in an earlier test by 38 in VN."}, "notes": ["The spectrum is that of independent particles, without local fields or spin–orbit coupling. The free electrons' damping isn't calculated, but taken as 0.1 eV. The transitions between bands are smeared by 0.1 eV, and their lifetimes, which would smooth peaks and dips, are left out.", "A reflectance is a flat surface's at normal incidence, and the colour is that of its mirror reflection in daylight. They and ε are means over polarisations. The film is free-standing and has that mean ε, and the sunlight is AM1.5G. The sphere is far smaller than the wavelength, and a value for a range is a mean over photon energy.", "The lowest plasmon is taken as the first energy at which ε₁ rises through zero with an ε₂ under 2, or under 5 if that zero is sharp. The strongest peak of energy loss can lie far higher. Over 8 eV ε₁ often grazes zero, so the plasmon can be many eV wide, and another zero could have counted. Its energy hasn't been tested against measurement."], "structure": {"cell": {"a": 3.978, "c": 12.602}, "sites": [["Ba", "2a", 0, 0, 0], ["Ru", "2c", 0, 0.5, 0.25], ["Rh", "2d", 0, 0.5, 0.75], ["P", "4e", 0, 0, 0.3456]], "relaxed_in": "r²SCAN", "starting_structure": "a calculated one from the Open Quantum Materials Database"}, "values": {"unscreened_plasma_energy_of_free_electrons_eV": 3.49, "least_unscreened_plasma_energy_over_polarisations_eV": 2.17, "polarisation_of_plasmon_and_onset": "across c", "lowest_plasmon_eV": 13.6, "interband_onset_eV": null, "reflectance_percent": {"450 nm": 38, "550 nm": 43, "633 nm": 43, "650 nm": 42}, "permittivity_at_633_nm": {"ε1": 6.0, "ε2": 14}, "interband_ε2": {"0.5 eV": 10, "0.75 eV": 4.9, "1 eV": 8.5, "1.25 eV": 16, "1.5 eV": 15, "2 eV": 14, "3 eV": 11, "5 eV": 7.7}, "colour_CIELAB": {"L*": 71, "a*": 1, "b*": 5, "C*": 5}, "sunlight_absorbed_by_an_opaque_piece_percent": 56, "daylight_through_a_10_nm_film_percent": 33, "width_of_hyperbolic_range_eV": 0.0, "absorption_of_a_small_sphere_in_water_um2_per_um3": {"400 to 700 nm": 16, "700 to 1350 nm": 5.9}, "mean_interband_ε2_from_800_to_2500_nm": 10}, "ground_state": {"method": "r²SCAN", "program": "dft", "energy_above_hull_meV_per_atom": 0, "magnetic_order": "none"}, "notes_on_the_results": {"notes": ["The free electrons' plasma energy is 3.49 eV (4.0 across c and 2.2 along c). The plasmon is given for light polarised across c, where the crystal conducts best. That polarisation's ε₁ first rises through zero at 0.84 eV, but with an ε₂ of 6.2 that is too damped to count as a plasmon. The lowest zero that is sharp, or has little loss, is the plasmon at 13.60 eV.", "Up to 8 eV, the mean ε₂ of the transitions between bands has a local peak of 16 at 1.6 eV. For light polarised across c, the ε₂ of the transitions between bands is already over 1 at 0.3 eV, the lowest energy that is looked at, so no onset is given. A clear window, in which it stays under 1 just above the plasmon, is looked for only where the plasmon lies under 5 eV.", "Between 0.5 and 5 eV, a small sphere of it in water absorbs with its most prominent peak at 0.80 eV, where its cross-section for each volume is 11 μm² per μm³ and ε is −3.1 + 6.0i for the polarisation that absorbs most. By 5 eV that cross-section has risen further, to 48. The sphere's plasmon needs ε₁ near −3.5 and a small ε₂.", "From 6.72 eV to 8 eV, the highest that is looked at, ε₁ is negative for one polarisation and positive for another, and that is the widest of several such stretches. But to count as hyperbolic it has to be larger in size than ε₂ in both, and no such range is 0.05 eV wide. Within that stretch it comes nearest at 7.99 eV, where ε is 1.8 + 5.1i across c and −1.2 + 4.9i along c."]}, "run_times": {"this_property": ["r²SCAN single point with independent-particle optics (5 atoms, 576 k-points, 73 bands, k·p interpolation between the k-points): 51 s on 4 vCPUs (AMD EPYC)."]}}